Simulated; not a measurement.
{"material": "amorphous SiO₂/largely crystalline HfO₂ with an oxide layer of 75% Mg and 25% Ta", "family": "dipole layers between amorphous silica and largely crystalline hafnia", "design": {"dopant": "Mg", "codopant": "Ta", "share": 25}, "added_cations_1e14_per_cm2": {"Mg": 5.44, "Ta": 1.81}, "method": "Learned potentials made this structure. NEP89 quenched the two films, and PET-MAD relaxed them, and then, with every mass set to 25 u, melted the middle of the stack at 5000 K, held it at 3200 K for 4.5 ps, cooled it to 1400 K in 9 ps and then to 100 K, and relaxed it. r²SCAN at 500 eV (PAW, Γ point, dipole correction) then relaxed it for up to 12 steps, towards 0.12 eV/Å. Atoms tagged 0 stayed where the potentials put them, and those tagged 2 moved as one body. The undoped stacks' and crystalline oxides' values were calculated beforehand in the DFT code, with the same PAW files. A threshold shift is the vacuum step of a blank, which is the same stack with a layer of HfO₂, less this stack's.", "check_against_measurements": "This method missed its check: for six elements, differences between mean shifts were 0.32 V off, where 0.25 was allowed and predicting no change gives 0.44. That supports a large change's direction, and not its size. The other quantities are unchecked.", "limits": "There is no silicon channel, gate metal or fixed charge, and the layer was put at the interface by hand. The potentials have no explicit long-range electrostatics. PET-MAD's energies favour large dipoles more than r²SCAN's do, so it probably exaggerates differences between layers. The slab's free faces can set its gap. The melt's height is fixed by an assumed volume for each oxide, which the added thickness mostly repeats.", "note": "This is one small glass. Its step scatters from glass to glass by 0.6 to 1.2 V, depending on the layer, so only the mean of many is a prediction. A state's shares are as the DFT code divides it among the atoms, and another division would give other shares.", "zero_of_the_shifts": "The blank only adds HfO₂ to HfO₂, which should shift nothing, yet its vacuum step lies 0.26 ± 0.05 V from that of the stack with no layer, for an unknown cause. So the zero of these shifts is unsure by about that much, and those from the blank were mostly more negative than the measured ones.", "threshold_shift_of_all_cells_V": {"mean": -0.267, "standard_error": 0.081, "cells": 128, "mean_from_the_stack_with_no_layer": -0.003}, "r2SCAN": {"vacuum_step_hafnia_less_silica_eV": -2.857, "slab_gap_eV": 3.157, "highest_filled_state_shares": {"Si": 0.04, "O": 0.95, "Hf": 0.0, "Ta": 0.0, "Mg": 0.01}, "lowest_empty_state_shares": {"Si": 0.0, "O": 0.41, "Hf": 0.58, "Ta": 0.01, "Mg": 0.0}, "threshold_shift_V": 1.439, "largest_force_left_eV_per_angstrom": 0.114, "dopants": {"Mg": {"effective_coordination_number": 3.9, "oxygen_bond_angstrom": 1.988, "share_of_its_oxygens_on_Si": 0.45, "share_of_its_oxygens_on_Hf": 0.45}, "Ta": {"effective_coordination_number": 4.85, "oxygen_bond_angstrom": 1.937, "share_of_its_oxygens_on_Si": 0.27, "share_of_its_oxygens_on_Hf": 0.45}}, "Si_O_Si_bridges": 43, "oxygens_on_one_Si": 10, "O_O_bonds": 0}, "structure_from_the_learned_potentials": {"cell_angstrom": [10.5, 10.5, 28.0], "elements": "Si O O Si Si Si Si O O Si Si O Si O O O O O O Si O O Si O O O O Si O Si O Si O O O O O O Si O O O Si O Si O Si Si O Si O Si Si O O Si O O O O O O O Si O Si O O O O O O O O O Hf Hf Hf O O O Hf O Hf O Hf O Hf Hf Hf O O O Hf O O Hf Hf O O Hf Hf O O O Hf O O Hf O O Hf O O O O O Hf Hf O O Hf O O Hf O O Hf Hf O O O O O O O O O O O Hf O O O O O Ta O O Mg Mg Mg Mg Mg Ta O O O O O O O Mg", "tags": "0001100000110101011101100110010111110111010011111000110111100100101010101212122222122221221121121121212111221112112121221122122221112112112111221111111111111111111", "positions_angstrom": [[0.76, 0.581, 5.704], [4.452, 4.374, 7.87], [8.65, 3.185, 6.593], [2.804, 1.745, 13.264], [9.144, 4.539, 10.462], [4.683, 7.5, 6.403], [5.706, 1.906, 5.796], [0.191, 9.733, 6.411], [2.17, 0.05, 5.051], [8.631, 1.666, 6.004], [7.97, 7.339, 10.352], [3.482, 7.138, 10.485], [9.533, 9.768, 7.553], [7.999, 3.425, 11.004], [4.379, 6.017, 5.79], [10.451, 4.458, 11.352], [1.183, 1.844, 6.629], [9.754, 10.285, 14.2], [5.592, 2.495, 10.851], [5.925, 1.016, 13.501], [5.341, 3.475, 5.532], [5.596, 10.231, 9.418], [5.51, 5.728, 13.43], [3.704, 10.429, 7.306], [3.813, 7.754, 7.759], [4.358, 9.228, 11.549], [8.244, 5.868, 10.966], [9.352, 4.511, 7.197], [2.787, 3.875, 5.893], [0.108, 1.137, 14.239], [4.206, 8.718, 5.413], [6.614, 3.298, 11.812], [10.187, 10.01, 9.019], [5.8, 4.61, 12.312], [6.63, 2.452, 13.237], [4.294, 8.371, 15.555], [7.197, 1.58, 5.254], [6.997, 8.506, 11.002], [3.135, 4.454, 8.858], [6.898, 5.904, 14.251], [8.646, 0.603, 7.246], [3.556, 4.023, 10.352], [1.56, 3.396, 6.84], [2.054, 3.38, 8.386], [2.812, 7.347, 9.003], [9.867, 2.442, 13.679], [3.837, 7.748, 11.932], [4.013, 2.482, 10.56], [1.514, 8.266, 9.161], [7.62, 7.162, 7.552], [9.89, 1.242, 5.011], [4.726, 0.668, 8.336], [5.824, 9.651, 10.954], [3.149, 1.774, 11.716], [8.622, 8.436, 7.549], [0.25, 8.867, 10.054], [7.103, 6.939, 9.034], [3.779, 1.568, 9.272], [1.621, 0.691, 13.675], [9.582, 4.357, 8.793], [0.354, 4.46, 6.562], [9.468, 7.852, 10.108], [4.675, 0.869, 5.077], [4.265, 4.461, 6.246], [6.231, 0.199, 12.141], [3.661, 10.243, 5.681], [2.365, 5.841, 8.663], [8.454, 5.859, 6.968], [2.651, 7.021, 17.202], [5.608, 1.663, 7.413], [4.226, 1.132, 13.984], [6.298, 7.531, 6.665], [0.006, 6.882, 17.352], [6.674, 1.578, 22.987], [8.073, 6.036, 17.007], [5.235, 1.577, 21.461], [6.416, 1.582, 17.674], [10.491, 5.073, 21.457], [6.348, 10.326, 21.174], [9.118, 5.071, 22.925], [3.822, 6.833, 20.982], [10.486, 1.577, 21.458], [0.286, 1.649, 15.771], [5.233, 8.578, 21.467], [3.82, 10.33, 20.979], [7.821, 10.326, 22.559], [9.08, 3.317, 20.974], [3.824, 6.887, 18.854], [7.824, 6.825, 22.559], [7.824, 3.322, 22.557], [9.489, 7.568, 14.011], [2.47, 8.677, 19.048], [3.862, 8.582, 22.939], [1.178, 5.15, 17.445], [7.719, 3.185, 17.09], [9.074, 6.827, 20.975], [3.658, 10.361, 18.851], [8.901, 10.231, 18.835], [1.422, 8.578, 22.986], [10.378, 3.505, 17.39], [2.571, 6.827, 22.564], [8.971, 3.328, 18.885], [6.357, 3.325, 21.166], [10.268, 1.611, 19.248], [1.85, 5.507, 15.489], [3.671, 3.337, 18.807], [1.107, 3.325, 21.166], [6.679, 5.073, 22.987], [1.068, 1.584, 17.6], [5.072, 10.437, 17.271], [7.701, 4.966, 19.216], [2.573, 3.325, 22.56], [5.01, 5.039, 19.304], [2.446, 10.468, 17.075], [1.1, 6.827, 21.173], [1.456, 8.413, 15.369], [1.098, 10.328, 21.173], [9.017, 6.75, 18.809], [2.569, 10.328, 22.563], [9.114, 8.577, 22.93], [4.305, 5.515, 14.537], [6.26, 8.639, 17.268], [3.864, 1.578, 22.935], [3.829, 3.324, 20.978], [6.428, 4.96, 17.712], [6.349, 6.828, 21.176], [1.427, 5.074, 22.986], [10.485, 8.578, 21.459], [5.24, 5.074, 21.462], [7.648, 10.476, 17.178], [5.133, 7.039, 12.591], [10.202, 8.516, 19.308], [9.07, 10.328, 20.972], [2.539, 5.116, 18.922], [5.057, 1.593, 19.268], [6.674, 8.576, 22.989], [2.534, 1.616, 19.075], [5.0, 8.64, 19.229], [1.421, 1.58, 22.988], [7.754, 1.577, 19.139], [1.144, 8.63, 17.521], [2.433, 3.293, 17.077], [3.867, 5.076, 22.931], [9.114, 1.572, 22.932], [10.274, 5.103, 19.3], [6.465, 0.379, 14.852], [2.878, 7.205, 15.092], [2.715, 7.633, 13.144], [5.429, 6.741, 17.479], [8.137, 9.922, 15.183], [0.4, 8.82, 13.378], [3.927, 10.299, 15.602], [0.261, 4.091, 13.171], [3.155, 4.055, 15.29], [8.483, 6.494, 15.052], [7.456, 8.194, 15.755], [5.148, 3.329, 17.3], [0.678, 9.218, 11.528], [9.549, 4.934, 14.823], [7.724, 8.415, 18.68], [10.4, 10.253, 17.495], [2.344, 3.178, 13.805], [9.346, 3.176, 15.62]]}, "structure_after_r2SCAN": {"cell_angstrom": [10.5, 10.5, 28.0], "elements": "Si O O Si Si Si Si O O Si Si O Si O O O O O O Si O O Si O O O O Si O Si O Si O O O O O O Si O O O Si O Si O Si Si O Si O Si Si O O Si O O O O O O O Si O Si O O O O O O O O O Hf Hf Hf O O O Hf O Hf O Hf O Hf Hf Hf O O O Hf O O Hf Hf O O Hf Hf O O O Hf O O Hf O O Hf O O O O O Hf Hf O O Hf O O Hf O O Hf Hf O O O O O O O O O O O Hf O O O O O Ta O O Mg Mg Mg Mg Mg Ta O O O O O O O Mg", "tags": "0001100000110101011101100110010111110111010011111000110111100100101010101212122222122221221121121121212111221112112121221122122221112112112111221111111111111111111", "positions_angstrom": [[0.76, 0.581, 5.704], [4.452, 4.374, 7.87], [8.65, 3.185, 6.593], [3.308, 1.588, 13.183], [9.361, 4.568, 10.431], [4.683, 7.5, 6.403], [5.706, 1.906, 5.796], [0.191, 9.733, 6.411], [2.17, 0.05, 5.051], [8.631, 1.666, 6.004], [8.159, 7.325, 10.308], [3.727, 7.213, 10.4], [9.533, 9.768, 7.553], [8.325, 3.387, 10.974], [4.379, 6.017, 5.79], [10.731, 4.502, 11.214], [1.183, 1.844, 6.629], [10.365, 10.089, 14.126], [5.897, 2.58, 10.537], [6.356, 1.071, 13.388], [5.341, 3.475, 5.532], [5.681, 10.263, 9.377], [5.983, 5.729, 13.183], [3.704, 10.429, 7.306], [3.813, 7.754, 7.759], [4.673, 9.272, 11.58], [8.447, 5.876, 10.982], [9.352, 4.511, 7.197], [2.787, 3.875, 5.893], [0.699, 0.939, 14.078], [4.206, 8.718, 5.413], [6.866, 3.319, 11.595], [10.216, 10.019, 9.001], [6.079, 4.671, 11.996], [6.815, 2.574, 13.074], [4.913, 8.227, 15.247], [7.197, 1.58, 5.254], [7.258, 8.577, 10.914], [3.15, 4.43, 8.878], [7.414, 5.828, 13.937], [8.646, 0.603, 7.246], [3.642, 3.983, 10.36], [1.56, 3.396, 6.84], [2.054, 3.38, 8.386], [2.883, 7.34, 9.007], [10.417, 2.222, 13.522], [4.182, 7.763, 11.821], [4.291, 2.508, 10.452], [1.623, 8.298, 9.121], [7.62, 7.162, 7.552], [9.89, 1.242, 5.011], [4.726, 0.668, 8.336], [6.082, 9.712, 10.874], [3.767, 1.637, 11.685], [8.622, 8.436, 7.549], [0.373, 8.9, 9.998], [7.202, 6.894, 9.063], [3.806, 1.602, 9.237], [2.173, 0.468, 13.469], [9.582, 4.357, 8.793], [0.354, 4.46, 6.562], [9.662, 7.796, 10.039], [4.675, 0.869, 5.077], [4.265, 4.461, 6.246], [6.59, 0.277, 12.012], [3.661, 10.243, 5.681], [2.392, 5.831, 8.787], [8.454, 5.859, 6.968], [3.452, 6.844, 16.991], [5.608, 1.663, 7.413], [4.718, 1.061, 13.976], [6.298, 7.531, 6.665], [0.853, 6.746, 17.186], [7.634, 1.451, 22.723], [8.877, 5.986, 16.713], [6.196, 1.45, 21.197], [7.281, 1.44, 17.366], [11.452, 4.945, 21.193], [7.308, 10.198, 20.91], [10.079, 4.944, 22.661], [4.783, 6.705, 20.718], [11.446, 1.449, 21.194], [1.038, 1.512, 15.568], [6.194, 8.451, 21.203], [4.781, 10.203, 20.714], [8.782, 10.198, 22.295], [10.041, 3.189, 20.71], [4.699, 6.747, 18.599], [8.784, 6.697, 22.295], [8.785, 3.194, 22.293], [10.149, 7.385, 13.755], [3.404, 8.532, 18.816], [4.823, 8.455, 22.675], [2.03, 5.035, 17.288], [8.572, 3.07, 16.85], [10.034, 6.699, 20.71], [4.544, 10.236, 18.619], [9.773, 10.11, 18.576], [2.382, 8.45, 22.722], [11.215, 3.414, 17.129], [3.532, 6.699, 22.299], [9.857, 3.19, 18.629], [7.317, 3.198, 20.902], [11.196, 1.53, 19.006], [2.445, 5.384, 15.3], [4.576, 3.203, 18.548], [2.068, 3.197, 20.902], [7.64, 4.946, 22.723], [1.947, 1.468, 17.341], [5.92, 10.243, 17.044], [8.62, 4.857, 18.931], [3.533, 3.197, 22.296], [5.951, 4.899, 19.055], [3.287, 10.346, 16.877], [2.061, 6.699, 20.909], [2.087, 8.301, 15.277], [2.059, 10.2, 20.908], [9.886, 6.609, 18.564], [3.529, 10.2, 22.299], [10.075, 8.449, 22.665], [4.839, 5.444, 14.328], [7.132, 8.49, 17.104], [4.824, 1.45, 22.671], [4.79, 3.196, 20.714], [7.295, 4.831, 17.449], [7.309, 6.7, 20.911], [2.388, 4.947, 22.722], [11.446, 8.45, 21.195], [6.201, 4.947, 21.198], [8.485, 10.31, 16.908], [5.505, 7.071, 12.451], [11.108, 8.396, 19.078], [10.031, 10.2, 20.708], [3.472, 4.974, 18.716], [5.987, 1.446, 19.002], [7.635, 8.448, 22.725], [3.445, 1.495, 18.837], [5.927, 8.492, 19.004], [2.382, 1.453, 22.724], [8.662, 1.437, 18.832], [1.974, 8.507, 17.35], [3.285, 3.174, 16.847], [4.828, 4.948, 22.667], [10.075, 1.444, 22.668], [11.192, 4.968, 19.066], [7.07, 0.489, 14.699], [3.484, 7.084, 14.89], [3.043, 7.584, 12.997], [6.253, 6.605, 17.219], [8.657, 9.835, 14.858], [1.04, 8.682, 13.22], [4.703, 10.139, 15.435], [0.682, 3.919, 12.916], [3.732, 3.949, 14.99], [9.067, 6.344, 14.714], [8.07, 8.078, 15.424], [6.028, 3.194, 17.056], [0.86, 9.291, 11.437], [10.063, 4.749, 14.5], [8.645, 8.29, 18.445], [11.269, 10.149, 17.3], [2.772, 3.016, 13.656], [10.112, 3.051, 15.425]]}, "run_times": ["melt and quench of 2 cells with the learned potential PET-MAD, 64 runs (163 atoms): 2,509 to 5,820 s each on 4 vCPUs (AMD EPYC, Intel Xeon).", "r²SCAN relaxation, 128 runs (163 atoms): 96 to 949 s each on 16 vCPUs (AMD EPYC, Intel Xeon).", "HSE06 single point, 4 runs (163 atoms): 372 to 1,101 s each on 16 vCPUs (AMD EPYC, Intel Xeon)."]}